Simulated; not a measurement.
{"formula": "Rb3AuF7", "space_group": "P4/mbm", "property": "orbital make-up of the electronic states", "method": {"name": "r²SCAN, with Löwdin's projections of the states", "program": "our DFT code", "known_error": "In our tests on 61 crystals, our DFT code and VASP agreed within 0.05 eV on a centre and 1 point on a share nine times in ten, but another choice of orbitals often changes a share by 10 to 60% of itself, and typically moves a centre by 0.1 eV, or by 0.3 for an early metal's d and 0.7 for a metal's p."}, "notes": ["Our DFT code projects the states on free atoms' orbitals, made orthogonal by Löwdin's method, and our own script averages over energy, so counts and shares are approximate.", "A shell's centre is the mean energy of the middle 80% of its filled states, over all its element's atoms, and its marks are the means around their 10% and 90% points. Its count includes its share of the bonds, so a formally empty shell has one too.", "What a shell has below the lowest energy that is counted, as in the 2s bands of N, O and F, is left out, so its count can be short.", "Energies are from the valence-band top, and states are counted down to −12 eV, or −17 for Rb 4p. A shell may have gaps between its marks, so its centre is a mean and needn't be a level. Weight in a distant band can pull a mark far out, and the centre too.", "The shares of the highest filled and the lowest empty state are means over any states that are degenerate with them. Those within 0.3 eV can differ, since a flatter band nearby can outweigh that state.", "The rest of the states lies in shells that aren't named, such as most elements' outer s, or in no orbital, as between the atoms. Most metals' empty p shells aren't projected on, so their neighbours' counts and shares take in part of that weight.", "These states are calculated without spin–orbit coupling, which would split Au 5d and Rb 4p.", "The remaining notes are on the crystal's structure and ground state.", "r²SCAN can choose the wrong magnetic order, or give one to a crystal that really has none."], "caution": "The crystal's structure or ground state is in some doubt; see the notes after the results.", "values": {"filled_shells": {"Rb 4p": {"electrons_per_atom": 6.0, "centre_eV": -8.45, "lower_mark_eV": -9.0, "upper_mark_eV": -7.8}, "Au 5d": {"electrons_per_atom": 8.3, "centre_eV": -5.2, "lower_mark_eV": -7.5, "upper_mark_eV": -1.6}, "F 2p": {"electrons_per_atom": 5.6, "centre_eV": -3.18, "lower_mark_eV": -6.2, "upper_mark_eV": -0.5}}, "shares_within_0.3_eV_of_the_valence_band_top_percent": {"F 2p": 81, "Au 5d": 16, "the rest": 3}, "shares_within_0.3_eV_of_the_conduction_band_bottom_percent": {"F 2p": 52, "Au 5d": 44, "the rest": 4}, "shares_of_the_highest_filled_state_percent": {"F 2p": 58, "Au 5d": 39, "the rest": 3}, "shares_of_the_lowest_empty_state_percent": {"F 2p": 51, "Au 5d": 44, "the rest": 4}}, "structure": {"cell": {"a": 8.059, "c": 6.205}, "sites": [["Rb", "2a", 0, 0, 0], ["Rb", "4h", 0.1831, 0.6831, 0.5], ["Au", "2d", 0, 0.5, 0], ["F", "2b", 0, 0, 0.5], ["F", "4g", 0.168, 0.668, 0], ["F", "8k", 0.3783, 0.8783, 0.2424]], "relaxed_in": "r²SCAN", "starting_structure": "a calculated one from the Alexandria database"}, "ground_state": {"method": "r²SCAN", "program": "our DFT code", "energy_above_hull_meV_per_atom": 23, "magnetic_order": "antiferromagnetic"}, "notes_on_the_results": {"notes": ["The highest energy at which Rb 4p holds most of the states is −7.91 eV, with no empty range between that and the next filled states.", "The remaining notes are on the crystal's structure and ground state.", "Without a U, the gap in r²SCAN of a compound with moments on an open d shell can be several times too narrow."]}, "run_times": {"this_property": ["Our DFT code, r²SCAN single point with density of states (44 atoms, 48 k-points, 245-point k-mesh for the density of states, spin-polarised): 85 s on 16 vCPUs (Intel Xeon)."]}}